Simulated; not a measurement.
{"material": "amorphous Si₃₁Se₆₄Te₅", "nominal_atomic_percent": {"Se": 64.0, "Si": 31.0, "Te": 5.0}, "how_its_cells_were_made": "A learned potential (a NEP) cooled 6 melts of about 100 atoms (starting temperature 1200 K) at 0.7 K/ps, under 0.3 GPa, and another, PET-MAD, annealed them. VASP, in r²SCAN+rVV10 without spin, then relaxed each glass's atoms and volume at 0 K. The melts were cooled under a load, which was chosen to bring six trial glasses near their measured densities. So fast a quench leaves more disorder than a real glass has, and the composition may really crystallise or unmix.", "cell": "Number 3 of 6. One cell's values scatter about the glass's.", "atoms_in_the_cell": {"Se": 64, "Si": 31, "Te": 5}, "structure": {"method": "A learned potential's quench, last relaxed in r²SCAN+rVV10 by our DFT code.", "cubic_cell_side_angstrom": 14.722, "positions_angstrom": {"Se": [[2.33, 12.21, 9.33], [13.96, 7.35, 11.11], [6.49, 0.96, 4.49], [6.67, 4.42, 6.24], [2.33, 11.84, 1.68], [5.54, 3.06, 9.79], [9.81, 4.58, 8.0], [9.94, 8.16, 13.46], [8.98, 12.11, 4.06], [12.23, 7.48, 3.66], [2.95, 12.94, 5.25], [12.48, 5.53, 10.69], [2.53, 9.13, 4.38], [6.81, 6.68, 8.57], [14.22, 5.68, 7.56], [4.62, 8.91, 0.96], [1.85, 2.69, 7.15], [6.04, 14.66, 11.97], [14.58, 14.34, 7.17], [13.22, 7.47, 14.58], [2.68, 13.64, 13.08], [0.23, 2.08, 13.99], [1.22, 8.91, 8.13], [6.53, 8.58, 11.86], [10.12, 8.13, 9.69], [5.69, 14.5, 8.27], [14.1, 13.46, 0.6], [14.21, 14.0, 11.3], [1.78, 5.91, 13.79], [14.32, 4.96, 2.0], [9.09, 7.57, 5.87], [3.26, 6.09, 2.01], [7.71, 11.65, 0.44], [5.73, 7.61, 4.45], [10.67, 5.12, 1.0], [3.3, 2.6, 3.42], [7.28, 6.09, 14.43], [4.72, 9.51, 8.65], [9.32, 0.6, 1.99], [14.57, 11.61, 4.48], [2.98, 7.65, 11.24], [8.72, 5.22, 11.37], [0.62, 10.34, 11.94], [13.03, 2.71, 5.4], [13.43, 3.77, 13.3], [5.58, 11.32, 3.56], [8.79, 8.04, 2.38], [13.31, 11.06, 9.21], [6.56, 4.32, 2.55], [3.66, 2.65, 13.22], [13.28, 2.3, 9.04], [5.46, 12.25, 14.59], [12.36, 1.99, 1.99], [0.63, 0.46, 3.55], [3.49, 5.89, 7.94], [11.8, 11.46, 12.67], [9.83, 4.61, 4.18], [2.74, 0.85, 10.16], [1.52, 5.63, 4.83], [1.29, 4.21, 10.56], [11.49, 0.38, 13.61], [5.81, 1.1, 1.04], [10.9, 11.93, 1.25], [11.85, 13.97, 4.55]], "Si": [[8.13, 7.1, 12.57], [12.08, 13.03, 14.34], [6.64, 8.69, 9.58], [3.08, 7.91, 8.98], [10.36, 13.51, 2.87], [8.91, 6.22, 9.33], [14.04, 4.42, 9.44], [14.39, 5.5, 14.52], [13.3, 0.85, 0.23], [0.8, 10.56, 9.65], [13.17, 1.01, 3.86], [2.04, 11.3, 3.89], [5.52, 2.33, 2.93], [7.29, 12.42, 2.55], [0.77, 13.59, 5.18], [3.43, 4.82, 3.91], [6.57, 1.03, 10.02], [12.52, 6.33, 1.71], [10.03, 6.88, 3.91], [1.58, 4.98, 6.99], [8.8, 5.3, 6.08], [3.88, 0.64, 12.15], [14.41, 1.91, 7.04], [4.02, 8.01, 2.96], [1.73, 13.7, 10.97], [4.48, 11.09, 1.56], [1.21, 6.23, 11.6], [13.63, 11.79, 11.35], [5.66, 5.34, 4.4], [9.28, 6.87, 0.51], [7.16, 0.01, 2.53]], "Te": [[8.62, 10.03, 8.68], [9.16, 13.2, 9.93], [9.07, 1.25, 9.99], [7.77, 13.18, 7.56], [5.78, 3.74, 12.23]]}}, "density": {"method": "The volume that VASP's r²SCAN+rVV10 gave after the learned potential's quench.", "known_error": "It was about 4% under the measured density in 32 chalcogenide glasses and films.", "g_per_cm3": 3.42}, "thermal_conductivity": {"method": "Calculated by the harmonic theory of Allen and Feldman, in r²SCAN+rVV10 without spin, by our plane-wave PAW DFT code. That relaxed the cell's atoms again at its volume, to 0.003 eV/Å, and found its force constants by perturbation theory, at 300 eV and Γ. They were interpolated to 4×4×4 wavevectors, with the long-ranged forces of the Born charges. A mode's diffusivity sums its couplings to the others by the heat flux, and we gave that sum's delta function a Gaussian's standard deviation of 0.48 meV, which is four spacings of the lower half of the modes. The modes have Bose–Einstein statistics, and the structure is frozen at every temperature. Anharmonicity, the long free paths of sound waves, any electrons' heat and a film's interfaces are left out.", "known_error": "It usually reads low, and it failed its check on changes. For about 35 chalcogenide glasses and films at room temperature, it gave a median of about 0.75 of the measured value, and 0.6 to 1.15 for eight in ten. Most bulk selenides read about 0.7, as did Ge₂Sb₂Te₅, the best-measured film, while one laboratory's films and two Te-rich glasses mostly read high. It followed the changes among bulk Ge–Ga–Se glasses, but among like tellurides it did worse than assuming none. Other temperatures are unchecked, and many such glasses soften or crystallise below 600 K.", "at_300_k_w_per_m_k": 0.158, "along_x_y_and_z_at_300_k_w_per_m_k": [0.148, 0.157, 0.168], "by_temperature_w_per_m_k": {"100 K": 0.121, "150 K": 0.137, "200 K": 0.147, "250 K": 0.154, "300 K": 0.158, "400 K": 0.163, "500 K": 0.166, "600 K": 0.167}}, "dielectric_response": {"method": "Perturbation theory in r²SCAN+rVV10 by our DFT code, on one shifted k-point, with the ions' part from the harmonic modes at Γ. One soft mode can dominate that part in a cell.", "known_error": "These weren't checked against measurements, and defect levels in a quenched cell's gap can inflate them. In 99 chalcogenide cells the electronic constant was a median 6% above that of a method in VASP, and the static one 9%.", "electronic_dielectric_constant": 4.82, "static_dielectric_constant": 6.35, "mean_born_charges_e": {"Se": -1.08, "Si": 2.18, "Te": 0.33}}, "run_times": ["r²SCAN+rVV10 relaxation, perturbation theory with a field and Allen–Feldman sums in our DFT code (100 atoms): 1,010 s on 16 vCPUs (AMD EPYC)."]}